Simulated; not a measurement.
{"formula": "LaAgSn", "space_group": "Pnma", "property": "optical response and colour of a metal", "method": {"name": "r²SCAN", "program": "dft", "known_error": "In our tests on 21 metals, its reflectance near 633 nm missed the measured one by 4 percentage points in the median, but by 19 to 28 in copper, TiN and AuAl₂, and in an earlier test by 38 in VN."}, "notes": ["The spectrum is that of independent particles, without local fields or spin–orbit coupling. The free electrons' damping isn't calculated, but taken as 0.1 eV. The transitions between bands are smeared by 0.1 eV, and their lifetimes, which would smooth peaks and dips, are left out.", "A reflectance is a flat surface's at normal incidence, and the colour is that of its mirror reflection in daylight. They and ε are means over polarisations. The film is free-standing and has that mean ε, and the sunlight is AM1.5G. The sphere is far smaller than the wavelength, and a value for a range is a mean over photon energy.", "r²SCAN puts the filled d bands of Ag too high, so any transitions from them begin too low, in a true metal by some tenths of an eV. r²SCAN misplaces the f levels of La, so the transitions from or to them are unreliable.", "The lowest plasmon is taken as the first energy at which ε₁ rises through zero with an ε₂ under 2, or under 5 if that zero is sharp. The strongest peak of energy loss can lie far higher. Over 8 eV ε₁ often grazes zero, so the plasmon can be many eV wide, and another zero could have counted. Its energy hasn't been tested against measurement."], "caution": "The crystal's structure or ground state is in some doubt; see the notes after the results.", "structure": {"cell": {"a": 7.946, "b": 4.827, "c": 8.308}, "sites": [["La", "4c", 0.0005, 0.25, 0.2177], ["Ag", "4c", 0.3088, 0.25, 0.9203], ["Sn", "4c", 0.2205, 0.25, 0.5911]], "relaxed_in": "r²SCAN", "starting_structure": "a calculated one from the Open Quantum Materials Database"}, "values": {"unscreened_plasma_energy_of_free_electrons_eV": 1.65, "least_unscreened_plasma_energy_over_polarisations_eV": 1.32, "polarisation_of_plasmon_and_onset": "along b", "lowest_plasmon_eV": 11.93, "interband_onset_eV": null, "reflectance_percent": {"450 nm": 49, "550 nm": 49, "633 nm": 49, "650 nm": 49}, "permittivity_at_633_nm": {"ε1": 5.2, "ε2": 19}, "interband_ε2": {"0.5 eV": 18, "0.75 eV": 21, "1 eV": 20, "1.25 eV": 26, "1.5 eV": 26, "2 eV": 19, "3 eV": 11, "5 eV": 7.5}, "colour_CIELAB": {"L*": 76, "a*": -1, "b*": 1, "C*": 1}, "sunlight_absorbed_by_an_opaque_piece_percent": 50, "daylight_through_a_10_nm_film_percent": 24, "width_of_hyperbolic_range_eV": 0.0, "absorption_of_a_small_sphere_in_water_um2_per_um3": {"400 to 700 nm": 16, "700 to 1350 nm": 4.2}, "mean_interband_ε2_from_800_to_2500_nm": 22}, "ground_state": {"method": "r²SCAN", "program": "dft", "energy_above_hull_meV_per_atom": 16, "magnetic_order": "none"}, "notes_on_the_results": {"notes": ["The free electrons' plasma energy is 1.65 eV (1.3 along a, 1.8 along b and 1.8 along c). The plasmon is given for light polarised along b, where the crystal conducts best. That polarisation's ε₁ first rises through zero at 0.46 eV, but with an ε₂ of 27 that is too damped to count as a plasmon. The lowest zero that is sharp, or has little loss, is the plasmon at 11.93 eV.", "Up to 8 eV, the mean ε₂ of the transitions between bands has a local peak of 29 at 1.4 eV. For light polarised along b, the ε₂ of the transitions between bands is already over 1 at 0.3 eV, the lowest energy that is looked at, so no onset is given. A clear window, in which it stays under 1 just above the plasmon, is looked for only where the plasmon lies under 5 eV.", "The absorption of a small sphere of it in water has no strong, clear peak between 0.5 and 5 eV, but rises to 71 μm² per μm³ by 5 eV. The sphere's plasmon needs ε₁ near −3.5 and a small ε₂.", "From 2.51 eV to 3.50 eV, ε₁ is negative for one polarisation and positive for another, and that is the widest of several such stretches. But to count as hyperbolic it has to be larger in size than ε₂ in both, and no such range is 0.05 eV wide. Within that stretch it comes nearest at 2.72 eV, where ε is −1.2 + 13i along a, 1.2 + 14i along b and −2.1 + 15i along c.", "The remaining notes are on the crystal's structure and ground state.", "The crystal lies 16 meV per atom above another structure of this formula, one built by analogy with a form of PrAgSn, in space group P6_3mc."]}, "run_times": {"this_property": ["r²SCAN single point with independent-particle optics (12 atoms, 180 k-points, 45-point k-mesh for the optics, 226 bands, k·p interpolation between the k-points): 4.2 min on 4 vCPUs (Intel Xeon)."]}}